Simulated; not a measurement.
{"formula": "Pr2Zr2O7", "space_group": "Fd-3m", "property": "quasiparticle band gap", "method": {"name": "G₀W₀ from r²SCAN, without phonons or spin–orbit coupling", "program": "our DFT code", "known_error": "In our tests on 47 oxides of early transition metals, G₀W₀ from r²SCAN was nearly always too wide: by 0.3 eV on average against ten band gaps, and by 1.2 against 37 edges of absorption. With Ti, V or Cr that is probably partly because our basis is incomplete."}, "notes": ["The 4f electrons of Pr are held in the core, so this is the gap between the other bands, and any 4f level inside it is missed. There is no harder PAW file with that core, so every run has the usual one for Pr.", "Excitons absorb light below this gap: by some tens of meV in a covalent semiconductor, by up to several tenths of an eV in an oxide, and by 1 to 4 eV where molecular ions or separate groups, such as NO₂⁻ or VO₄³⁻, hold them.", "Our DFT code gives the quasiparticle levels, and our own scripts extrapolate them in plane waves and k-points and interpolate them onto a denser mesh of k-points.", "The remaining notes are on the crystal's structure and ground state.", "Pr is calculated as trivalent, with its 4f electrons held in the core, so their moment and levels are left out. Its PAW file is pslibrary's, regenerated with an added f projector that was set by agreement with VASP.", "Pr's filled 4f level can really lie above the anions' bands, and narrow the gap greatly. Pr₂O₃'s measured optical gap is 3.9 eV (quoted by Boust et al., arXiv:2110.00400), while in our test HSE06 gave 5.3 with Pr's 4f shell frozen."], "values": {"band_gap_eV": 5.75, "gap_type": "indirect, but nearly direct", "valence_top_at": "X", "conduction_bottom_at": "Γ", "least_direct_gap_eV": 5.81, "least_direct_gap_at": "Γ", "numerical_error_eV": 0.08, "quasiparticle_weight_at_valence_top": 0.77, "quasiparticle_weight_at_conduction_bottom": 0.82, "gap_between_the_same_states_in_r²SCAN_eV": 4.26, "gap_between_the_same_states_with_bare_exchange_eV": 14.1}, "structure": {"origin_choice": 2, "cell": {"a": 10.764}, "sites": [["Pr", "16c", 0, 0, 0], ["Zr", "16d", 0.5, 0.5, 0.5], ["O", "8a", 0.125, 0.125, 0.125], ["O", "48f", 0.4171, 0.125, 0.125]], "relaxed_in": "r²SCAN", "starting_structure": "a calculated one from the Materials Project"}, "ground_state": {"method": "r²SCAN", "program": "our DFT code", "energy_above_hull_meV_per_atom": 0, "band_gap_eV": 4.26, "magnetic_order_without_4f_moments": "none"}, "notes_on_the_results": {"notes": ["On 16 k-points, with the screening and the empty bands cut off at 100 eV, G₀W₀'s gap is an unconverged 5.35 eV. Extrapolating the mesh, from 8 and 16 points, changes that by 0.00 eV. Extrapolating the basis, by runs with harder PAW files and cutoffs of up to 260 eV on a coarser mesh, and by a remainder that is fitted to higher cutoffs in small cells, changes it by +0.40 eV. The numerical error is about ±0.08 eV, mostly from the basis."]}, "run_times": {"this_property": ["Our DFT code, G₀W₀@r²SCAN quasiparticle energies with their ground state, 5 runs (22 atoms): from 15 s (1 k-point, 796 bands, 100 eV screening cutoff) to 81 s (16 k-points, 796 bands, 100 eV screening cutoff) on 4 vCPUs (Intel Xeon), summing to 4.0 min.", "Our DFT code, G₀W₀@r²SCAN quasiparticle energies with their ground state (22 atoms, 1 k-point, 3,056 bands, 260 eV screening cutoff): 50 s on 16 vCPUs (Intel Xeon).", "Our DFT code, r²SCAN single point with band energies (22 atoms, 3×3×3 k-mesh, bands at 1 k-point): 9 s on 4 vCPUs (Intel Xeon).", "Together these used 30 vCPU-minutes."]}}